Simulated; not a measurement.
{"formula": "CsCO2N6", "space_group": "P2_1/c", "property": "surface energy and band edges", "of": {"face": "(1 1 1)", "termination": "half a plane of C2N4, with O at 0.21 Å beneath it as cut"}, "method": {"name": "r²SCAN on a slab", "program": "dft"}, "notes": ["The cut leaves half of one plane on each side, and a face that ends in a whole plane can have very different values.", "The cut breaks 4.2 Cs–O (3.14 to 3.18 Å), 2.8 Cs–N (3.31 to 3.34 Å), 1.4 C–C (1.44 Å), 1.4 C–N (1.33 Å) and 1.4 N–N (1.34 Å) bonds per nm², for the two new faces together.", "The slab is bare and stoichiometric. A learned potential (PET-OMat) chose its cut and starting positions, from which r²SCAN relaxed it.", "The remaining notes are on the crystal's structure and ground state.", "The gap in r²SCAN is typically 20 to 30% too narrow, by our tests."], "caution": "Some of these results are doubtful; see the notes after them.", "values": {"surface_energy_J_per_m2": null, "ionisation_energy_eV": null, "electron_affinity_eV": null}, "structure": {"cell": {"a": 5.666, "b": 12.574, "c": 8.842, "beta": 92.12}, "sites": [["Cs", "4e", 0.2102, 0.1472, 0.0693], ["C", "4e", 0.4121, 0.5356, 0.0273], ["O", "4e", 0.3018, 0.607, 0.5653], ["O", "4e", 0.4869, 0.1666, 0.7416], ["N", "4e", 0.1071, 0.6411, 0.0308], ["N", "4e", 0.1776, 0.5706, 0.7892], ["N", "4e", 0.1979, 0.631, 0.1666], ["N", "4e", 0.2396, 0.5821, 0.9403], ["N", "4e", 0.3388, 0.6178, 0.7049], ["N", "4e", 0.3875, 0.5668, 0.169]], "relaxed_in": "r²SCAN", "starting_structure": "a measured one from the Crystallography Open Database", "slab": {"atoms": 120, "thickness_A": 13.2, "surface_cell": {"a": 10.68, "b": 13.79, "gamma": 76.7}}}, "ground_state": {"method": "r²SCAN", "program": "dft", "energy_above_hull_meV_per_atom": 679, "magnetic_order": "none"}, "notes_on_the_results": {"notes": ["More than 3.5 Å below the face, neighbouring atoms move 0.6 Å against each other as the slab relaxes, so it may no longer be a piece of this crystal. So its figures are unreliable, and none is given as a value."], "on_the_method": {"known_error": "None applies, since it gives no value."}}, "run_times": {"this_property": ["The learned potential PET-OMat, first guess at the structure, which DFT may not use (40 atoms): 14 s on 4 vCPUs (Intel Xeon).", "The learned potential PET-OMat, screening and relaxations of candidate slabs, 4 runs: from 9 s (at most 128 atoms) to 24 min (at most 128 atoms, 14 faces) on 16 vCPUs, summing to 34 min.", "r²SCAN relaxation in a fixed cell, 5 runs (cell with vacuum): from 20 s (40 atoms, 6 k-points, 8 steps) to 7.1 min (120 atoms, 4 k-points, 45 steps) on 16 vCPUs (AMD EPYC), summing to 19 min.", "r²SCAN single point, 7 runs: from 10 s (40 atoms, 24 k-points) to 3.1 min (120 atoms, 24 k-points, cell with vacuum) on 16 vCPUs (AMD EPYC), summing to 6.8 min.", "r²SCAN single point (40 atoms, 6 k-points, cell with vacuum): 28 s on 4 vCPUs (AMD EPYC).", "r²SCAN single point with band energies (80 atoms, 12 k-points, bands at 29 k-points, cell with vacuum): 77 s on 16 vCPUs (AMD EPYC).", "r²SCAN single point with band energies, 2 runs (40 atoms, 12 k-points, bands at 1 k-point): 43 to 47 s each on 4 vCPUs (Intel Xeon).", "HSE06 single point with band energies (40 atoms, 12 k-points, bands at 2 k-points): 28 s on 32 vCPUs (AMD EPYC).", "HSE06 single point (40 atoms, 6 k-points, cell with vacuum): 57 s on 16 vCPUs (AMD EPYC).", "Together these used 17 vCPU-hours.", "These runs were for 3 cuts of its faces together."]}}